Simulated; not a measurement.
{"formula": "SnRuS", "space_group": "P2_1/c", "property": "Mössbauer parameters", "of": {"nucleus": "99Ru"}, "method": {"name": "r²SCAN", "program": "dft", "known_error": "In our tests its isomer shifts missed 11 measured ones by 0.06 mm/s on average, of a range of 1.9."}, "notes": ["The parameters are for atoms at rest. Velocities are for the γ ray of 89.4 keV. The coupling is eQVzz, for the excited level's tabulated quadrupole moment Q of +231 mb (Stone, IAEA, INDC(NDS)-0833, 2021).", "The isomer shift is against Ru metal, from the density at the nucleus by a straight line that is fitted to the measured shifts of 11 sites. Four of those are complex ions, which we calculated in salts of our own choice. We haven't compared this nucleus's calculated couplings with measured ones.", "Spin–orbit coupling is left out, which can move the gradients at and beside Sn. In our tests it moved some heavy elements' by next to nothing, and Bi's in Bi₂Se₃ by over half.", "Where the asymmetry is near 1, the signs and Vzz's axis say little."], "values": {"sites": {"Ru": {"isomer_shift_mm_per_s": -0.44, "quadrupole_coupling_mm_per_s": 0.28, "Vzz_1e21_V_per_m2": 3.62, "asymmetry": 0.98}}}, "structure": {"cell": {"a": 6.228, "b": 6.149, "c": 6.255, "beta": 108.86}, "sites": [["Sn", "4e", 0.1386, 0.13, 0.3757], ["Ru", "4e", 0.3081, 0.5206, 0.3128], ["S", "4e", 0.3549, 0.6396, 0.672]], "relaxed_in": "r²SCAN", "starting_structure": "a calculated one from the Alexandria database"}, "ground_state": {"method": "r²SCAN", "program": "dft", "energy_above_hull_meV_per_atom": 83, "magnetic_order": "none"}, "notes_on_the_results": {"notes": ["At Ru the asymmetry is so near 1 that the quadrupole coupling and Vzz have no sign.", "By Löwdin's projections, Ru's d orbitals hold 7.42 electrons, and dxy + dx²−y² − (dxz + dyz)/2 − dz² is +0.14, with z along the axis of Vzz. These counts move charge from anions to cations, so they compare only between sites with like neighbours, and to about 0.03 electron. A positive imbalance makes Vzz more positive, but uneven p orbitals, which aren't counted, often outweigh it."]}, "run_times": {"this_property": ["r²SCAN single point with electric field gradients, 2 runs (12 atoms): 14 s (392 k-points) and 20 s (840 k-points) on 16 vCPUs (AMD EPYC).", "r²SCAN single point (12 atoms, 392 k-points): 21 s on 16 vCPUs (AMD EPYC).", "Together these used 15 vCPU-minutes."]}}